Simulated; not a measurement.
{"material": "amorphous SiO₂/largely crystalline HfO₂ with an oxide layer of 50% Ga and 50% Sc", "family": "dipole layers between amorphous silica and largely crystalline hafnia", "design": {"dopant": "Ga", "codopant": "Sc", "share": 50}, "added_cations_1e14_per_cm2": {"Ga": 3.63, "Sc": 3.63}, "method": "Learned potentials made this structure. NEP89 quenched the two films, and PET-MAD relaxed them, and then, with every mass set to 25 u, melted the middle of the stack at 5000 K, held it at 3200 K for 4.5 ps, cooled it to 1400 K in 9 ps and then to 100 K, and relaxed it. r²SCAN at 500 eV (PAW, Γ point, dipole correction) then relaxed it for up to 12 steps, towards 0.12 eV/Å. Atoms tagged 0 stayed where the potentials put them, and those tagged 2 moved as one body. The undoped stacks' and crystalline oxides' values were calculated beforehand in the DFT code, with the same PAW files. A threshold shift is the vacuum step of a blank, which is the same stack with a layer of HfO₂, less this stack's.", "check_against_measurements": "This method missed its check: for six elements, differences between mean shifts were 0.32 V off, where 0.25 was allowed and predicting no change gives 0.44. That supports a large change's direction, and not its size. The other quantities are unchecked. No measured shift was compared for Ga. Measured with Sc alone, in other stacks: −0.05 V for a whole film of its oxide, with fixed charge taken out (Adachi et al., ECS Transactions 11(4), 157, 2007).", "limits": "There is no silicon channel, gate metal or fixed charge, and the layer was put at the interface by hand. The potentials have no explicit long-range electrostatics. PET-MAD's energies favour large dipoles more than r²SCAN's do, so it probably exaggerates differences between layers. The slab's free faces can set its gap. The melt's height is fixed by an assumed volume for each oxide, which the added thickness mostly repeats.", "note": "This is one small glass. Its step scatters from glass to glass by 0.6 to 1.2 V, depending on the layer, so only the mean of many is a prediction. A state's shares are as the DFT code divides it among the atoms, and another division would give other shares.", "zero_of_the_shifts": "The blank only adds HfO₂ to HfO₂, which should shift nothing, yet its vacuum step lies 0.26 ± 0.05 V from that of the stack with no layer, for an unknown cause. So the zero of these shifts is unsure by about that much, and those from the blank were mostly more negative than the measured ones. This layer's mean shift is negative from the blank and positive from the stack with no layer, so the calculation doesn't show which way it moves a threshold.", "threshold_shift_of_all_cells_V": {"mean": -0.052, "standard_error": 0.061, "cells": 126, "mean_from_the_stack_with_no_layer": 0.207}, "r2SCAN": {"vacuum_step_hafnia_less_silica_eV": -1.967, "slab_gap_eV": 3.796, "highest_filled_state_shares": {"Si": 0.03, "O": 0.97, "Hf": 0.0, "Ga": 0.0, "Sc": 0.0}, "lowest_empty_state_shares": {"Si": 0.01, "O": 0.42, "Hf": 0.16, "Ga": 0.33, "Sc": 0.08}, "threshold_shift_V": -0.008, "largest_force_left_eV_per_angstrom": 0.12, "dopants": {"Ga": {"effective_coordination_number": 4.47, "oxygen_bond_angstrom": 1.909, "share_of_its_oxygens_on_Si": 0.4, "share_of_its_oxygens_on_Hf": 0.67}, "Sc": {"effective_coordination_number": 4.88, "oxygen_bond_angstrom": 2.067, "share_of_its_oxygens_on_Si": 0.35, "share_of_its_oxygens_on_Hf": 0.65}}, "Si_O_Si_bridges": 42, "oxygens_on_one_Si": 12, "O_O_bonds": 0}, "structure_from_the_learned_potentials": {"cell_angstrom": [10.5, 10.5, 29.0], "elements": "Si Si O O O Si O Si Si O O Si O O Si O O O O O O Si O O Si Si Si Si O O O Si O O O O Si O Si O O O O O Si O O O Si O O Si O Si O O Si O O O Si O Si O O O O O Si O Si O O O O Hf O Hf O Hf O O Hf O Hf Hf O O Hf O O O Hf O Hf O Hf O O O Hf O Hf O Hf Hf O Hf O O O O O O O O O O O O Hf O O O O Hf Hf O O Hf O O O Hf Hf Hf O Hf O O Hf O O O O O O Ga O Ga Sc O O Ga Sc Ga O O O O Sc Sc O O", "tags": "01101100010001111011011010111101100111011111110010010011101000001100010021211111222212222112121221111122111221211121212122121212122221222111221111111111111111111111", "positions_angstrom": [[5.265, 9.789, 6.403], [7.569, 5.738, 9.397], [9.142, 9.714, 15.458], [4.364, 3.748, 6.808], [8.56, 5.258, 10.585], [8.408, 8.816, 14.242], [2.082, 4.79, 7.459], [4.171, 7.804, 8.416], [0.012, 1.104, 7.13], [2.018, 1.149, 12.391], [4.382, 6.175, 8.136], [0.307, 8.926, 6.138], [2.952, 1.602, 7.613], [8.5, 2.073, 13.138], [8.292, 9.218, 11.266], [3.396, 0.793, 14.579], [7.306, 4.126, 14.838], [5.263, 8.869, 7.781], [9.66, 2.876, 10.96], [8.468, 0.342, 11.119], [6.665, 4.502, 8.929], [2.972, 0.1, 11.512], [1.791, 2.928, 9.354], [0.81, 10.486, 6.242], [8.429, 1.939, 11.522], [8.231, 9.89, 6.375], [2.21, 8.499, 13.19], [5.651, 7.582, 10.941], [3.043, 5.145, 12.225], [0.956, 4.453, 13.666], [0.596, 0.721, 8.628], [5.834, 3.374, 14.762], [8.168, 7.322, 14.811], [3.448, 6.298, 5.767], [4.139, 8.991, 5.477], [8.851, 1.643, 16.178], [1.886, 0.723, 13.949], [7.083, 2.527, 10.8], [2.056, 1.378, 8.946], [1.482, 7.044, 13.148], [9.033, 8.422, 10.02], [0.357, 4.566, 18.166], [6.534, 6.822, 9.882], [5.079, 4.093, 13.508], [9.952, 4.417, 10.503], [1.798, 10.108, 16.659], [1.498, 8.148, 5.347], [10.365, 4.466, 8.935], [1.514, 5.496, 12.6], [6.758, 9.815, 5.717], [2.825, 8.132, 7.558], [6.025, 3.323, 9.865], [8.307, 6.558, 8.228], [2.994, 7.885, 5.95], [4.334, 8.017, 10.038], [2.895, 0.512, 9.967], [4.629, 4.955, 12.177], [8.932, 0.849, 6.767], [2.288, 9.124, 11.682], [9.318, 9.075, 5.449], [3.603, 5.219, 7.028], [0.397, 2.699, 7.02], [4.455, 2.186, 7.415], [5.073, 0.924, 6.578], [4.996, 4.075, 10.874], [0.568, 5.261, 11.308], [5.297, 2.321, 8.814], [10.45, 8.149, 7.557], [1.056, 3.74, 8.128], [4.469, 0.139, 12.064], [9.045, 8.014, 8.386], [8.076, 9.159, 7.808], [2.042, 5.706, 23.593], [5.517, 7.095, 19.297], [9.038, 5.706, 23.589], [8.981, 8.502, 18.387], [7.369, 4.393, 17.831], [3.74, 6.097, 19.585], [8.969, 7.096, 19.842], [7.145, 0.587, 19.478], [9.031, 2.897, 23.649], [2.037, 0.456, 23.599], [0.289, 1.748, 23.227], [0.293, 0.494, 21.643], [9.258, 3.332, 17.967], [9.044, 9.585, 22.129], [9.043, 0.457, 23.601], [0.288, 3.22, 21.841], [3.79, 6.996, 23.225], [5.482, 1.894, 19.81], [5.709, 4.56, 19.95], [5.539, 8.146, 23.652], [7.335, 5.822, 19.465], [5.535, 0.455, 23.585], [2.092, 3.354, 18.37], [7.298, 0.489, 21.643], [2.041, 4.333, 22.122], [9.003, 4.558, 19.874], [2.058, 7.153, 19.751], [2.048, 1.885, 19.786], [7.205, 0.352, 16.031], [5.569, 9.895, 20.045], [9.035, 4.331, 22.123], [7.276, 5.742, 21.643], [0.297, 6.057, 19.542], [3.81, 0.593, 19.595], [3.901, 9.568, 18.176], [5.533, 4.336, 22.126], [2.042, 2.898, 23.65], [0.201, 7.472, 17.994], [2.04, 8.148, 23.651], [5.094, 3.832, 16.149], [1.904, 9.875, 19.868], [0.894, 1.675, 14.891], [7.294, 8.466, 21.84], [3.749, 1.918, 17.864], [5.535, 5.704, 23.604], [8.921, 9.817, 20.011], [3.778, 0.487, 21.638], [9.772, 3.958, 15.849], [5.541, 9.577, 22.122], [5.532, 2.896, 23.65], [5.306, 9.769, 16.078], [3.791, 8.462, 21.832], [7.526, 7.1, 17.673], [3.785, 1.746, 23.219], [5.556, 3.221, 18.276], [3.787, 3.21, 21.824], [3.897, 4.562, 18.242], [7.289, 6.995, 23.227], [0.293, 8.466, 21.83], [0.294, 5.743, 21.638], [7.282, 3.216, 21.83], [0.268, 0.778, 19.512], [0.293, 7.0, 23.221], [2.042, 9.584, 22.124], [3.794, 5.739, 21.641], [5.391, 8.137, 17.502], [3.477, 7.067, 17.548], [2.376, 4.225, 16.319], [7.285, 1.75, 23.221], [9.045, 8.146, 23.653], [2.075, 4.622, 19.999], [8.972, 8.808, 12.712], [6.688, 1.635, 17.643], [7.024, 9.716, 14.228], [7.28, 9.671, 17.829], [0.07, 0.429, 16.273], [10.208, 10.105, 17.948], [8.73, 2.892, 14.718], [4.978, 9.989, 13.817], [6.122, 1.77, 14.853], [0.519, 2.076, 17.749], [3.923, 5.387, 16.493], [7.371, 5.96, 15.921], [1.01, 3.7, 15.254], [5.441, 6.552, 16.123], [8.935, 1.85, 19.336], [6.672, 8.78, 11.438], [5.274, 6.478, 12.104], [1.956, 8.601, 18.166], [3.603, 0.356, 16.514], [3.689, 8.492, 13.846], [1.328, 9.671, 14.003]]}, "structure_after_r2SCAN": {"cell_angstrom": [10.5, 10.5, 29.0], "elements": "Si Si O O O Si O Si Si O O Si O O Si O O O O O O Si O O Si Si Si Si O O O Si O O O O Si O Si O O O O O Si O O O Si O O Si O Si O O Si O O O Si O Si O O O O O Si O Si O O O O Hf O Hf O Hf O O Hf O Hf Hf O O Hf O O O Hf O Hf O Hf O O O Hf O Hf O Hf Hf O Hf O O O O O O O O O O O O Hf O O O O Hf Hf O O Hf O O O Hf Hf Hf O Hf O O Hf O O O O O O Ga O Ga Sc O O Ga Sc Ga O O O O Sc Sc O O", "tags": "01101100010001111011011010111101100111011111110010010011101000001100010021211111222212222112121221111122111221211121212122121212122221222111221111111111111111111111", "positions_angstrom": [[5.265, 9.789, 6.403], [7.544, 5.754, 9.386], [8.885, 9.697, 15.426], [4.364, 3.748, 6.808], [8.509, 5.256, 10.582], [8.182, 8.795, 14.197], [2.082, 4.79, 7.459], [4.171, 7.804, 8.416], [0.012, 1.104, 7.13], [1.816, 1.05, 12.282], [4.382, 6.175, 8.136], [0.307, 8.926, 6.138], [2.952, 1.602, 7.613], [8.396, 2.039, 13.089], [8.224, 9.224, 11.229], [3.13, 0.743, 14.492], [7.032, 4.091, 14.788], [5.263, 8.869, 7.781], [9.591, 2.863, 10.921], [8.406, 0.344, 11.063], [6.665, 4.502, 8.929], [2.81, -0.008, 11.457], [1.796, 2.926, 9.358], [0.81, 10.486, 6.242], [8.356, 1.931, 11.474], [8.231, 9.89, 6.375], [1.975, 8.442, 13.158], [5.611, 7.588, 10.919], [2.948, 5.288, 12.108], [0.957, 4.341, 13.562], [0.596, 0.721, 8.628], [5.561, 3.343, 14.689], [7.91, 7.302, 14.756], [3.448, 6.298, 5.767], [4.139, 8.991, 5.477], [8.561, 1.645, 16.117], [1.63, 0.671, 13.844], [7.001, 2.546, 10.815], [2.056, 1.378, 8.946], [1.252, 6.992, 13.166], [9.007, 8.418, 10.023], [0.024, 4.562, 18.082], [6.497, 6.83, 9.862], [4.843, 4.081, 13.434], [9.887, 4.403, 10.474], [1.507, 10.125, 16.56], [1.498, 8.148, 5.347], [10.365, 4.466, 8.935], [1.41, 5.484, 12.554], [6.758, 9.815, 5.717], [2.825, 8.132, 7.558], [5.984, 3.351, 9.852], [8.307, 6.558, 8.228], [2.994, 7.885, 5.95], [4.29, 8.017, 10.036], [2.857, 0.435, 9.928], [4.518, 4.997, 12.105], [8.932, 0.849, 6.767], [2.124, 9.019, 11.635], [9.318, 9.075, 5.449], [3.603, 5.219, 7.028], [0.397, 2.699, 7.02], [4.455, 2.186, 7.415], [5.073, 0.924, 6.578], [4.918, 4.115, 10.815], [0.475, 5.266, 11.272], [5.297, 2.321, 8.814], [10.45, 8.149, 7.557], [1.056, 3.74, 8.128], [4.29, 0.022, 12.049], [9.045, 8.014, 8.386], [8.076, 9.159, 7.808], [1.695, 5.726, 23.487], [5.174, 7.103, 19.198], [8.691, 5.726, 23.483], [8.66, 8.507, 18.29], [7.059, 4.407, 17.715], [3.396, 6.11, 19.482], [8.634, 7.113, 19.751], [6.817, 0.591, 19.38], [8.684, 2.917, 23.543], [1.69, 0.476, 23.493], [-0.058, 1.768, 23.121], [-0.054, 0.514, 21.537], [8.936, 3.326, 17.849], [8.697, 9.605, 22.023], [8.696, 0.478, 23.494], [-0.059, 3.241, 21.734], [3.443, 7.016, 23.119], [5.145, 1.905, 19.717], [5.388, 4.571, 19.848], [5.192, 8.166, 23.546], [7.005, 5.834, 19.361], [5.188, 0.476, 23.479], [1.765, 3.362, 18.274], [6.95, 0.509, 21.537], [1.694, 4.354, 22.016], [8.663, 4.573, 19.775], [1.724, 7.174, 19.644], [1.714, 1.903, 19.701], [6.932, 0.344, 15.958], [5.234, 9.904, 19.936], [8.688, 4.352, 22.017], [6.929, 5.762, 21.537], [-0.041, 6.067, 19.439], [3.473, 0.593, 19.491], [3.568, 9.552, 18.08], [5.186, 4.356, 22.02], [1.695, 2.918, 23.544], [-0.133, 7.46, 17.893], [1.693, 8.168, 23.545], [4.78, 3.789, 16.058], [1.574, 9.886, 19.765], [0.631, 1.63, 14.78], [6.947, 8.487, 21.734], [3.419, 1.914, 17.778], [5.188, 5.724, 23.498], [8.59, 9.833, 19.913], [3.431, 0.507, 21.532], [9.535, 3.943, 15.726], [5.194, 9.598, 22.016], [5.185, 2.916, 23.544], [5.026, 9.758, 16.012], [3.444, 8.483, 21.726], [7.194, 7.109, 17.58], [3.438, 1.767, 23.113], [5.237, 3.22, 18.184], [3.44, 3.23, 21.718], [3.579, 4.562, 18.153], [6.942, 7.016, 23.121], [-0.054, 8.487, 21.724], [-0.053, 5.764, 21.532], [6.935, 3.236, 21.724], [-0.055, 0.791, 19.415], [-0.054, 7.02, 23.115], [1.694, 9.604, 22.018], [3.447, 5.76, 21.535], [5.041, 8.119, 17.401], [3.142, 7.06, 17.43], [2.071, 4.194, 16.252], [6.938, 1.77, 23.115], [8.698, 8.166, 23.546], [1.746, 4.646, 19.895], [8.834, 8.824, 12.71], [6.364, 1.636, 17.55], [6.788, 9.676, 14.182], [6.992, 9.69, 17.746], [-0.213, 0.426, 16.186], [9.931, 10.091, 17.868], [8.461, 2.883, 14.646], [4.739, 9.897, 13.798], [5.856, 1.742, 14.761], [0.211, 2.075, 17.64], [3.607, 5.355, 16.39], [7.067, 5.946, 15.85], [0.759, 3.614, 15.143], [5.124, 6.506, 16.049], [8.614, 1.859, 19.223], [6.61, 8.803, 11.384], [5.245, 6.484, 12.09], [1.616, 8.607, 18.051], [3.32, 0.358, 16.424], [3.422, 8.427, 13.876], [1.067, 9.629, 13.906]]}, "run_times": ["melt and quench of 2 cells with the learned potential PET-MAD, 64 runs (164 atoms): 2,582 to 6,351 s each on 4 vCPUs (AMD EPYC, Intel Xeon).", "r²SCAN relaxation, 127 runs (164 atoms): 113 to 1,102 s each on 16 vCPUs (AMD EPYC, Intel Xeon).", "HSE06 single point, 4 runs (164 atoms): 692 to 893 s each on 16 vCPUs (AMD EPYC, Intel Xeon)."]}